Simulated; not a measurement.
{"formula": "NaSb(SO4)2", "space_group": "C2/m", "property": "relaxed structure and formation energy", "method": {"name": "r²SCAN", "program": "dft", "known_error": "On oxides and halides in our tests, it missed measured formation enthalpies by 0.07 eV per atom and volumes by 1% on average. Its competing phases and elements may have used any of our builds. Put on one zero, their energies agreed within 0.13 meV per atom in nine of ten, but about one magnetic run in fifty ended in another state."}, "notes": ["A learned potential took the relaxation's first steps, and DFT finished it. No distortion of lower symmetry was looked for, except any that an order of spins or orbitals brings, so the crystal may be unstable against one.", "The values with spin–orbit coupling rest on a further run, with no atom moved. All the others leave it out.", "The hull is built from a list of measured and predicted phases of these elements, in the same method. Most of those were relaxed by a learned potential and then loosely by DFT, which in a few left the potential's cell as it was.", "A label such as O1 counts that element's sites, in the structure's order.", "Through its 6 O, Na shares edges with 2 Sb, and corners with 6 S. Through its 6 O, Sb shares edges with 2 Na, and corners with 6 S. Through its 4 O, S shares corners with 3 Na and 3 Sb.", "Our list of phases has no other structure of this formula, so none was compared.", "The gap in r²SCAN is typically 20 to 30% too narrow, by our tests.", "With spin–orbit coupling a gap in r²SCAN is usually too narrow, so it needn't be nearer the real one than the gap without."], "values": {"formation_energy_eV_per_atom": -1.531, "energy_above_hull_meV_per_atom": 33, "cohesive_energy_eV_per_atom": 4.22, "band_gap_eV": 3.93, "gap_is_direct": false, "least_direct_gap_eV": 4.01, "density_g_per_cm3": 3.34, "volume_Å3_per_atom": 13.94, "magnetic_order": "none", "formation_energy_with_spin_orbit_eV_per_atom": -1.527, "band_gap_with_spin_orbit_eV": 3.82, "least_direct_gap_with_spin_orbit_eV": 3.89, "dimensions_of_bonding": 3, "is_polar": false, "nearest_neighbours_Å": {"S–O": 1.44, "Sb–O": 2.28, "Na–O": 2.31}, "neighbours": {"Na": "6 O (2 at 2.31 and 4 at 2.48 Å) [NaO₆ octahedron, angles 74 to 106°]", "Sb": "6 O (2 at 2.28 and 4 at 2.32 Å) [SbO₆ octahedron, angles 79 to 101°]", "S": "4 O (1 at 1.44 and 3 at 1.50 Å)", "O1": "1 S at 1.44 Å and 1 Na at 2.31 Å", "O2": "1 S at 1.50 Å and 1 Sb at 2.28 Å (S–O–Sb 134°)", "O3": "1 S at 1.50 Å, 1 Sb at 2.32 Å and 1 Na at 2.48 Å"}, "shortest_distances_of_other_pairs_Å": {"Na–Sb": 3.73}, "lowest_mixture_of_other_formulas": [{"formula": "Sb2O(SO4)2", "space_group": "P4_12_12", "share_of_atoms": 0.542, "formation_energy_eV_per_atom": -1.409, "structure_is_from": "the Materials Project"}, {"formula": "Na2S2O7", "space_group": "P-1", "share_of_atoms": 0.458, "formation_energy_eV_per_atom": -1.748, "structure_is_from": "the Materials Project"}], "energy_above_that_mixture_meV_per_atom": 33}, "measured": ["Measured on Na2Sb2(SO4)4 (phase not stated): density 3.2298 g/cm³ (277 K)."], "structure": {"cell": {"a": 8.294, "b": 5.401, "c": 7.469, "beta": 89.96}, "sites": [["Na", "2a", 0, 0, 0], ["Sb", "2c", 0, 0, 0.5], ["S", "4i", 0.3614, 0, 0.2605], ["O", "4i", 0.2619, 0, 0.1031], ["O", "4i", 0.2684, 0, 0.4323], ["O", "8j", 0.0323, 0.2748, 0.7363]], "relaxed_in": "r²SCAN", "before_relaxation": {"source": "a calculated one, made by putting other elements into a structure from the Materials Project or the Crystallography Open Database and relaxing it with the learned potential PET-OMat", "space_group": "C2/m", "cell": {"a": 8.54, "b": 5.463, "c": 7.582, "beta": 90.61}, "sites": [["Na", "2a", 0, 0, 0], ["Sb", "2c", 0, 0, 0.5], ["S", "4i", 0.3537, 0, 0.2636], ["O", "4i", 0.2591, 0, 0.1042], ["O", "4i", 0.26, 0, 0.4306], ["O", "8j", 0.0416, 0.276, 0.7304]]}}, "notes_on_the_results": {"notes": ["The formation energy is relative to bcc Na, rhombohedral Sb, orthorhombic S₈ and O₂ molecules.", "No moments survive from a start with parallel spins.", "The band gap is indirect, from a point near k = (0.02, 0.42, 0.5) to the zone-boundary point k = (0.5, 0.5, 0). The least direct gap lies at a point near k = (0.06, 0.43, −0.02). Here k is in the reciprocal axes of the conventional cell."]}, "run_times": {"relaxation_and_ground_state": ["The learned potential PET-MAD, first guess at the structure, which DFT may not use (12 atoms): 11 s on 4 vCPUs (AMD EPYC).", "r²SCAN single point, 3 runs (12 atoms): from 7 s (48 k-points) to 19 s (240 k-points) on 4 vCPUs (Intel Xeon), summing to 41 s.", "r²SCAN relaxation (12 atoms, 63 k-points, 7 steps): 20 s on 4 vCPUs (Intel Xeon).", "r²SCAN single point with band energies (12 atoms, 48 k-points, bands at 131 k-points): 16 s on 16 vCPUs (Intel Xeon).", "r²SCAN single point with band energies, 2 runs (12 atoms, 48 k-points): 10 s (bands at 30 k-points) and 14 s (bands at 61 k-points) on 4 vCPUs (Intel Xeon).", "r²SCAN+SOC single point with band energies, 2 runs (12 atoms, 48 k-points): 7 s (bands at 14 k-points) and 10 s (with a search for the band edges over many further k-points) on 16 vCPUs (Intel Xeon).", "Together these used 15 vCPU-minutes."]}}